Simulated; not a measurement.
{"formula": "Sc2(CN2)3", "space_group": "R-3c", "property": "point defect", "of": {"defect": "Sc vacancy"}, "method": {"name": "r²SCAN supercell at one k-point, searched from several starting structures in PBEsol, corrected for its size, and set against HSE06's band edges", "program": "VASP 6.6.1, with our DFT code for the band edges and the permittivity, and pydefect 0.10.1 for the correction", "known_error": "This sort of defect wasn't checked systematically, but donors' levels deeper than 0.1 eV were 0.4 eV from measured ones on average, and anion vacancies' 0.6 eV, and localised holes were up to 0.8 eV too deep; formation energies were 0.5 eV off for Schottky and Frenkel pairs, nearly all in halides, and a like calculation of neutral oxygen vacancies was 0.8 eV off."}, "notes": ["Charges from +3 to −3 were calculated, in a supercell of 66 atoms whose images lie 10.2 Å apart. There, at one mean-value k-point, away from Γ, VASP relaxed 49 defect structures with PBEsol, and then, with r²SCAN, the best at each charge that the defect held. A relaxation stops, often at its first step in the second functional, once it is predicted to gain under 4 meV more in the first or 8 meV in the second, and that gain is counted. One that runs out of steps may have up to 50 meV left. The size correction (after Kumagai and Oba) uses a static permittivity of 7.6 to 18.4 by axis.", "At a charge of −1 or above, the vacancy's holes can bond the anions around it in many ways. So further starting structures brought those anions together, or moved one towards the empty site. The most promising new structures, if any, were also relaxed in r²SCAN, and count where it finds them clearly lower. A still lower one isn't ruled out.", "The remaining notes are on the crystal's structure and ground state.", "The gap in r²SCAN is typically 20 to 30% too narrow, by our tests."], "caution": "Some of these results are doubtful; see the notes after them.", "values": {"host_band_gap_eV": 4.67, "stable_charges": null, "transition_levels": [{"charges": "0/-1", "above_valence_band_eV": null, "below_conduction_band_eV": null}, {"charges": "-1/-2", "above_valence_band_eV": null, "below_conduction_band_eV": null}, {"charges": "-2/-3", "above_valence_band_eV": 1.99, "below_conduction_band_eV": 2.67, "kind": "hole localised at the defect"}], "formation_energy_with_fermi_level_at_valence_band_top_eV": {"+3": 6.1, "+2": 6.36, "+1": 6.95, "0": null, "-1": 8.62, "-2": 9.82, "-3": 11.81}, "formation_energy_with_fermi_level_in_mid_gap_eV": 4.81, "growth_for_these_energies": {"chemical_potentials_from_elements_at_0_K_eV": {"Sc": -4.16}, "in_equilibrium_with": ["elemental C", "solid ScN from the Materials Project"]}, "unpaired_electrons": {"-1": 0, "-2": 1, "-3": 0}, "capture_of_a_carrier": {"charge_before": -2, "captures": "electron", "zero_phonon_line_eV": 2.67, "relaxation_energy_eV": 0.91, "mean_phonon_energy_meV": 71, "huang_rhys_factor": 12.7, "classical_barrier_to_nonradiative_capture_eV": 0.86, "emission_peak_if_radiative_eV": 1.77, "emission_width_at_300_K_eV": 0.64}}, "structure": {"cell": {"a": 5.958, "c": 28.96}, "sites": [["Sc", "12c", 0, 0, 0.1649], ["C", "18e", 0.3026, 0, 0.25], ["N", "36f", 0.0011, 0.4021, 0.957]], "relaxed_in": "r²SCAN", "starting_structure": "a calculated one from the Materials Project"}, "ground_state": {"method": "r²SCAN", "program": "our DFT code", "energy_above_hull_meV_per_atom": 0, "magnetic_order": "none"}, "notes_on_the_results": {"notes": ["Aligned by the mean electrostatic potential, HSE06's valence-band top lies 0.46 eV below r²SCAN's, and its conduction-band bottom 0.50 eV above r²SCAN's, whose gap is 3.71 eV with the supercell's settings. Unless it is said below, a deep level stays put while those edges move, so its depth changes by that edge's shift.", "The level (0/−1) isn't settled: at a charge of 0, its hole might trap itself in so polar a crystal, and no distortion that would trap it was calculated. Whatever that state's energy, the charges +1 and −1 cross 0.83 eV above the valence-band top and 3.83 eV below the conduction-band bottom, so the acceptor level is at least that deep. The level (−1/−2) isn't settled, since if the localised hole comes out too deep, it comes out too near the valence band. The crossing (−1/−3) doesn't depend on that, and lies 1.60 eV above the valence-band top. At the level (−2/−3) the hole is localised on and around one N (one with 1 C and 1 Sc neighbours). Its energy is taken from the orbital that it empties, in the distorted cell with that orbital filled, since r²SCAN would spread it out, and moves with the valence-band top from r²SCAN to HSE06.", "At a charge of −3, its 6 nearest N (at first 2.18 to 2.23 Å away) move by 0.2 to 0.5 Å outwards. At a charge of −1, one N atom nearby moves 1.3 Å, and then has 1 C at 1.25 Å and 1 N at 1.44 Å. At a charge of +1, one N atom nearby moves 2.0 Å, and then has 2 N at 1.28 to 1.32 Å. At a charge of +2, with one unpaired electron and 41% of the atoms' spin on one N, one N atom nearby moves 3.0 Å, into the empty site, and then has 3 N at 1.37 to 1.40 Å. At a charge of +3, one N atom nearby moves 3.2 Å, into the empty site, and then has 3 N at 1.32 to 1.35 Å. At a charge of −2 the defect has the localised hole. 43% of its orbital is on one N, with 37% on another N nearby. The first N's bond to C, of 1.20 Å, lengthens by 0.01 Å, and its bond to Sc, of 2.09 Å, lengthens by 0.14 Å.", "By these energies the crystal can't form from N₂ at 1000 K and 1 bar (−1.03 eV for N), so the growth that needs the least of that gas is taken, whether or not it is the best.", "At a charge of −2 the defect can capture an electron from the conduction-band bottom, which frees 2.67 eV. The atoms then move, by 1.8 amu^½ Å in mass-weighted distance, and give 0.91 eV to phonons, so the emission peaks at 1.77 eV. Of that relaxation, 0.42 eV is the correction for the cell's size, mostly for the ions' polarisation beyond it. The motion and its forces are only those within the cell. By the forces that set off that motion, the phonons' mean energy is 71 meV, and so the Huang–Rhys factor is 13. That makes the band 0.60 eV wide at half its height in the cold, and 0.64 eV at 300 K. The two states' parabolas cross 0.86 eV up, which is the classical barrier to capture without light. Any error in HSE06's gap passes into these energies. Stiff modes rule the phonons' mean energy, so the Huang–Rhys factor is a lower bound. The electron is taken from its band's edge, though by this method it first traps itself in this crystal, by 0.16 eV, which would lower the zero-phonon line by as much. In our tests in GaN, this method's emission peaks were 0.15 to 0.9 eV too low.", "These further numbers aren't settled. A state at a charge of 0 isn't counted, since this method can't put a further, loosely held hole on the same footing as the trapped first one. If it is counted, then by r²SCAN's own states, at +3, +2, +1, 0, −1, −2 and −3, without the trapped one, (+1/0) lies 0.59 eV above the valence-band top, and (0/−1) lies 1.08 eV above the valence-band top.", "By this method a hole also traps itself in the perfect crystal, by 0.42 eV, so no more than the rest of its depth binds it to the defect. Whether a charge more positive than 0 is stable isn't known, since that turns on an energy that this method can't give.", "These numbers aren't settled, and are only for information. The charges that came out stable are +3, +2, +1, −1, −2 and −3. With the Fermi level at the valence-band top, the formation energy came out at 8.39 eV or less at a charge of 0. A bound isn't a run's energy, but that of the next charge with a weakly bound carrier added. Counted from the valence-band top, the runs put the level (+3/+2) at 0.27 eV, the level (+2/+1) at 0.59 eV, the level (+1/−1) at 0.83 eV and the level (−1/−2) at 1.20 eV.", "With the Fermi level less than 0.73 eV below the conduction-band bottom its energy is below zero, so it would form until it had pushed the Fermi level back.", "The size correction reaches 2.1 eV, so the energy at a charge of −3 is less sure. At a charge of +2 and +3 it has in effect become N on Sc's site beside a vacancy of N. No barrier to that change was calculated, so a plain vacancy may persist, with other levels. Only the nearest neighbours are listed, so longer bonds may be left out. HSE06 often makes so wide a gap too narrow, by a few tenths of an eV or, in the widest, by over 2 eV, so levels may lie further from one edge or both than is given, and one just inside the true gap may be missed. The edges' error also passes into the formation energies of charged states, and of those with a shallow or localised carrier."]}, "run_times": {"this_property": ["Our DFT code, r²SCAN single point (22 atoms, 32 k-points): 6 s on 4 vCPUs (AMD EPYC 9R45).", "Our DFT code, HSE06 single point with band energies (22 atoms, 25 k-points, bands at 6 k-points): 93 s on 16 vCPUs (AMD EPYC).", "Our DFT code, r²SCAN single point with band energies (22 atoms, 64 k-points, bands at 4 k-points): 9 s on 4 vCPUs (AMD EPYC).", "Our DFT code, r²SCAN DFPT Γ-point phonons, permittivity and Born charges with their ground state (22 atoms, 32 k-points, further k-points of its own for the field's response): 82 s on 4 vCPUs (Intel Xeon 6975P-C).", "pydefect, finite-size charge corrections, 61 runs: 2 to 5 s each on 4 vCPUs (AMD EPYC), summing to 2.7 min.", "Its runs, timed or not, include those on the perfect crystal, and any on an element, but not those behind its hull of competing phases."]}}